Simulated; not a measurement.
{"formula": "Ca2YMg2", "space_group": "Cmmm", "property": "plasma frequency and Fermi velocity", "method": {"name": "r²SCAN", "program": "The DFT code and BoltzTraP2 26.3.1", "known_error": "In our tests on 28 metals, its plasma frequencies missed the measured ones by 13% in the median and were mostly too high, most of all in the magnets Fe and FeSn, at 1.7 and 2.6 times the measured."}, "notes": ["BoltzTraP2 interpolated the bands from 585 irreducible k-points. The sums over the Fermi surface are at 300 K, without spin–orbit coupling. The plasma frequency is Drude's, unscreened. All electrons are taken to have one mean free path λ, which isn't calculated. Correlations that make electrons heavier are left out.", "These are the figures of the magnetic order that is given, and can change much with that order.", "The remaining notes are on the crystal's structure and ground state.", "r²SCAN can give a metal moments that are too large, or that the real one lacks, and can choose the wrong order."], "caution": "The crystal's structure or ground state is in some doubt; see the notes after the results.", "values": {"plasma_frequency_eV": 3.57, "rms_fermi_velocity_1e5_m_per_s": 4.44, "resistivity_times_mean_free_path_1e-16_ohm_m2": 18.1, "lowest_plasma_frequency_eV": 3.43, "highest_plasma_frequency_eV": 3.76, "resistivity_times_mean_free_path_along_best_axis_1e-16_ohm_m2": 17.2, "resistivity_times_mean_free_path_along_worst_axis_1e-16_ohm_m2": 19.9, "spin_polarisation_of_current_percent": -12}, "structure": {"cell": {"a": 3.949, "b": 22.303, "c": 3.726}, "sites": [["Ca", "4i", 0, 0.1762, 0], ["Y", "2a", 0, 0, 0], ["Mg", "4j", 0, 0.4168, 0.5]], "relaxed_in": "r²SCAN", "starting_structure": "a calculated one from the Alexandria database"}, "ground_state": {"method": "r²SCAN", "program": "dft", "energy_above_hull_meV_per_atom": 66, "magnetic_order": "ferromagnetic", "kind_of_order_is_decided_in_this_method": false}, "notes_on_the_results": {"notes": ["The plasma frequency is 3.76 eV along a, 3.52 along b and 3.43 along c, with a root mean square of 3.57.", "The resistivity times λ is 17.2 × 10⁻¹⁶ Ω m² along a, 17.5 along b and 19.9 along c, with a harmonic mean of 18.1.", "The mean plasma frequency is 2.37 eV for the majority spin and 2.68 eV for the minority spin, which add in squares. In these sums the two spins have 0.38 and 0.43 states per eV and atom, with root-mean-square velocities of 4.28 and 4.57 × 10⁵ m/s. With one relaxation time, the current's spin polarisation is 12%, in favour of the minority spin.", "The remaining notes are on the crystal's structure and ground state.", "The magnetic order is undecided, since the lowest states are too close to rank with confidence."]}, "run_times": {"this_property": ["r²SCAN single point with band energies, 5 runs (5 atoms, 640 k-points, spin-polarised): from 15 s (bands at 320 k-points) to 32 s (bands at 585 k-points) on 16 vCPUs, summing to 1.7 min.", "BoltzTraP2, band interpolation and Boltzmann transport, 3 runs (5 atoms, 10 bands): from 5 s (102 irreducible k-points) to 8 s (585 irreducible k-points) on 4 vCPUs (AMD EPYC), summing to 19 s.", "Together these used 29 vCPU-minutes."]}}